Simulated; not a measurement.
{"formula": "MgAuO2", "space_group": "Cmmm", "property": "plasma frequency and Fermi velocity", "method": {"name": "r²SCAN", "program": "The DFT code and BoltzTraP2 26.3.1", "known_error": "In our tests on 28 metals, its plasma frequencies missed the measured ones by 13% in the median and were mostly too high, most of all in the magnets Fe and FeSn, at 1.7 and 2.6 times the measured."}, "notes": ["BoltzTraP2 interpolated the bands from 866 irreducible k-points. The sums over the Fermi surface are at 300 K, without spin–orbit coupling. The plasma frequency is Drude's, unscreened. All electrons are taken to have one mean free path λ, which isn't calculated. Correlations that make electrons heavier are left out."], "caution": "Some of these results are doubtful; see the notes after them.", "structure": {"cell": {"a": 5.648, "b": 11.21, "c": 3.03}, "sites": [["Mg", "4e", 0.25, 0.25, 0], ["Au", "2c", 0.5, 0, 0.5], ["Au", "2d", 0, 0, 0.5], ["O", "4i", 0, 0.1175, 0], ["O", "4j", 0, 0.3126, 0.5]], "relaxed_in": "r²SCAN", "starting_structure": "a calculated one from the Materials Project"}, "values": {"plasma_frequency_eV": 0.98, "rms_fermi_velocity_1e5_m_per_s": 1.94, "resistivity_times_mean_free_path_1e-16_ohm_m2": 133, "lowest_plasma_frequency_eV": 0.72, "highest_plasma_frequency_eV": 1.26, "resistivity_times_mean_free_path_along_best_axis_1e-16_ohm_m2": 86.0, "resistivity_times_mean_free_path_along_worst_axis_1e-16_ohm_m2": 236}, "ground_state": {"method": "r²SCAN", "program": "dft", "energy_above_hull_meV_per_atom": 66, "magnetic_order": "none"}, "notes_on_the_results": {"notes": ["The plasma frequency is 1.26 eV along c, 0.87 along a and 0.72 along b, with a root mean square of 0.98. On their own k-mesh, these sums have 0.12 states per eV and atom at the Fermi level.", "The resistivity times λ is 86.0 × 10⁻¹⁶ Ω m² along c, 151 along b and 236 along a, with a harmonic mean of 133.", "In this method it has few carriers, whose number rests on a slight overlap of the bands, so these figures are only rough.", "The remaining notes are on the crystal's structure and ground state.", "The ground state's bands, in r²SCAN, touch or overlap only slightly, and that functional can close a real gap."]}, "run_times": {"this_property": ["r²SCAN single point with band energies (8 atoms, 448 k-points, bands at 129 k-points): 17 s on 4 vCPUs (AMD EPYC).", "r²SCAN single point with band energies, 4 runs (8 atoms, 448 k-points): from 8 s (bands at 320 k-points) to 12 s (bands at 866 k-points) on 16 vCPUs (AMD EPYC), summing to 39 s.", "BoltzTraP2, band interpolation and Boltzmann transport, 3 runs (8 atoms, 2 bands): from 4 s (129 irreducible k-points) to 5 s (866 irreducible k-points) on 4 vCPUs (AMD EPYC), summing to 13 s.", "Together these used 12 vCPU-minutes."]}}